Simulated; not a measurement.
{"formula": "CaCo3Si7", "space_group": "R-3c", "property": "relaxed structure and formation energy", "method": {"name": "r²SCAN", "program": "dft", "known_error": "On alloys and other crystals with few anions or none in our tests, it missed measured formation enthalpies by 0.05 eV per atom and volumes by 1.5% on average. Its competing phases and elements may have used any of our builds. Put on one zero, their energies agreed within 0.13 meV per atom in nine of ten, but about one magnetic run in fifty ended in another state."}, "notes": ["A learned potential took the relaxation's first steps, and DFT finished it. No distortion of lower symmetry was looked for, except any that an order of spins or orbitals brings, so the crystal may be unstable against one.", "The hull is built from a list of measured and predicted phases of these elements, in the same method. Most of those were relaxed by a learned potential and then loosely by DFT, which in a few left the potential's cell as it was.", "In our tests the cohesive energies of 22 transition metals missed by 0.4 eV per atom on average, and a compound carries its elements' errors in proportion.", "The states at the Fermi level are averaged over about 0.1 eV.", "A label such as Si1 counts that element's sites, in the structure's order.", "The formation energy is relative to fcc Ca, ferromagnetic fcc Co (lower in r²SCAN than its usual form) and diamond Si.", "Our list of phases has no other structure of this formula, so none was compared.", "r²SCAN puts the magnetic metals Cr, Fe and Co too low in energy beside many of their compounds, so one that has been made can seem unstable, most of all where that element is among its competing phases. In our tests, the formation energies of CoSb, Co₂P, Zr₂Co, HfCo₂, FeGe, FeSi and Cr₃Si lay about 0.1 to 0.2 eV per atom above measured ones, but those of Pt's alloys with Cr or Fe (CrPt₃, FePt, FePt₃ and Fe₃Pt) lay about as far below."], "structure": {"cell": {"a": 7.278, "c": 19.003}, "sites": [["Ca", "6b", 0, 0, 0], ["Co", "18e", 0.3192, 0, 0.25], ["Si", "6a", 0, 0, 0.25], ["Si", "36f", 0.013, 0.2093, 0.137]], "relaxed_in": "r²SCAN", "before_relaxation": {"source": "a guess, made by putting other elements into another crystal's structure, and relaxing or resizing it with learned potentials", "space_group": "R-3c", "cell": {"a": 7.268, "c": 19.03}, "sites": [["Ca", "6b", 0, 0, 0], ["Co", "18e", 0.3194, 0, 0.25], ["Si", "6a", 0, 0, 0.25], ["Si", "36f", 0.0133, 0.2103, 0.1371]]}}, "values": {"formation_energy_eV_per_atom": -0.344, "energy_above_hull_meV_per_atom": 95, "cohesive_energy_eV_per_atom": 4.79, "band_gap_eV": 0.0, "states_at_fermi_level_per_eV_per_atom": 0.24, "unenhanced_sommerfeld_coefficient_mJ_per_K2_per_mol_of_atoms": 0.56, "density_g_per_cm3": 4.73, "volume_Å3_per_atom": 13.21, "magnetic_order": "none", "dimensions_of_bonding": 3, "is_polar": false, "nearest_neighbours_Å": {"Co–Si": 2.31, "Ca–Co": 2.94}, "neighbours": {"Ca": "6 Co at 2.94 Å and 12 Si (6 at 2.99 and 6 at 3.01 Å)", "Co": "7 Si at 2.31 to 2.41 Å and 2 Ca at 2.94 Å", "Si1": "3 Co at 2.32 Å and 6 Si at 2.61 Å", "Si2": "3 Co (1 at 2.31, 1 at 2.36 and 1 at 2.41 Å), 5 Si at 2.56 to 2.62 Å and 2 Ca at 2.99 and 3.01 Å"}, "shortest_distances_of_other_pairs_Å": {"Co–Co": 3.93}, "lowest_mixture_of_other_formulas": [{"formula": "CoSi2", "space_group": "Fm-3m", "share_of_atoms": 0.818, "formation_energy_eV_per_atom": -0.401, "structure_is_from": "the Materials Project"}, {"formula": "CaSi", "space_group": "Cmcm", "share_of_atoms": 0.182, "formation_energy_eV_per_atom": -0.609, "structure_is_from": "the Materials Project"}], "energy_above_that_mixture_meV_per_atom": 95}, "notes_on_the_results": {"notes": ["The relaxed crystal is itself among the listed phases, one built by analogy with a form of CaIr₃Si₇.", "No lower state came from starting with parallel spins."]}, "run_times": {"relaxation_and_ground_state": ["The learned potential PET-OMat, first guess at the structure, which DFT may not use (22 atoms): 7 s on 4 vCPUs (Intel Xeon).", "r²SCAN single point, 2 runs (22 atoms): 17 s (5×5×5 k-mesh, light settings) and 23 s (50 k-points, spin-polarised) on 4 vCPUs (Intel Xeon).", "r²SCAN single point, 3 runs (22 atoms): from 10 s to 17 s (both of those: 5×5×5 k-mesh, spin-polarised, light settings) on 16 vCPUs (Intel Xeon), summing to 42 s.", "r²SCAN relaxation (22 atoms, 5×5×5 k-mesh, 5 steps): 17 s on 16 vCPUs (Intel Xeon).", "r²SCAN single point with band energies (22 atoms, 196 k-points, bands at 101 k-points): 20 s on 16 vCPUs (Intel Xeon).", "Together these used 24 vCPU-minutes."]}}